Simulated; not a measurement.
{"formula": "HfZrAu4", "space_group": "P4/mmm", "property": "surface energy and work function", "of": {"face": "(1 0 0)", "terminations": ["HfAu2, with ZrAu2 at 1.78 Å beneath it as cut", "ZrAu2, with HfAu2 at 1.78 Å beneath it as cut"]}, "method": {"name": "r²SCAN on a slab", "program": "dft", "known_error": "In our r²SCAN tests on four faces of Fe and Ni, work functions were 0.25 to 1.0 eV too low, and Fe's mean surface energy matched measurement; other magnets' are untested."}, "notes": ["The slab was started in the crystal's magnetic order, and no other was tried at the face.", "The surface stress is rough: in our test on one face of a metal, it went from 0.8 to 1.9 N/m with the mesh and the thickness.", "The slab's two sides differ, so its energy and stress are their means, and any pair of numbers is in the order of the terminations.", "The slab is bare and stoichiometric. A learned potential (PET-OMat) chose its cut and starting positions, from which r²SCAN relaxed it, with its middle held. A reconstruction may have been missed, and no other thickness was tried.", "The values leave out spin–orbit coupling."], "caution": "The crystal's structure or ground state is in some doubt; see the notes after the results.", "values": {"mean_surface_energy_J_per_m2": 1.88, "work_function_eV": [4.24, 4.12], "mean_tensile_surface_stress_averaged_over_directions_N_per_m": 1.3, "outer_atoms_move_out_from_slab_middle_A": [{"Hf": -0.11, "Au": -0.07}, {"Zr": -0.1, "Au": -0.1}]}, "structure": {"cell": {"a": 3.563, "c": 8.772}, "sites": [["Hf", "1a", 0, 0, 0], ["Zr", "1d", 0.5, 0.5, 0.5], ["Au", "2g", 0, 0, 0.3297], ["Au", "2h", 0.5, 0.5, 0.1653]], "relaxed_in": "r²SCAN", "starting_structure": "a calculated one from the Alexandria database", "slab": {"atoms": 18, "thickness_A": 10.7, "surface_cell": {"a": 3.56, "b": 8.77, "gamma": 90.0}}}, "ground_state": {"method": "r²SCAN", "program": "dft", "energy_above_hull_meV_per_atom": 0, "magnetic_order": "ferromagnetic", "kind_of_order_is_decided_in_this_method": false}, "notes_on_the_results": {"notes": ["The cut breaks 12.8 Au–Au (2.90 Å), 12.8 Hf–Au (2.91 Å), 12.8 Zr–Au (2.93 Å), 3.2 Hf–Hf (3.56 Å) and 3.2 Zr–Zr (3.56 Å) bonds per nm², for the two new faces together.", "Another cut of this face gives 1.69 J/m².", "Another cut of this face gives 1.71 J/m².", "The remaining notes are on the crystal's structure and ground state.", "The magnetic order is undecided, since the lowest states are too close to rank with confidence. DFT often gives a metal weak moments that the real one lacks, so this one's may not be real."]}, "run_times": {"this_property": ["The learned potential PET-OMat, first guess at the structure, which DFT may not use (6 atoms): 10 s on 4 vCPUs (AMD EPYC).", "The learned potential PET-OMat, screening and relaxations of candidate slabs, 3 runs (at most 96 atoms): from 24 s (1 face) to 2.7 min (14 faces) on 16 vCPUs (AMD EPYC), summing to 4.0 min.", "r²SCAN relaxation in a fixed cell, 6 runs (spin-polarised, cell with vacuum): from 44 s (12 atoms, 121 k-points, 4 steps) to 7.5 min (36 atoms, 30 k-points, 10 steps) on 16 vCPUs, summing to 18 min.", "r²SCAN single point, 9 runs (spin-polarised): from 36 s (6 atoms, 2,048 k-points) to 4.7 min (36 atoms, 56 k-points, cell with vacuum) on 16 vCPUs, summing to 20 min.", "r²SCAN single point (6 atoms, 2,002 k-points): 1.7 min on 4 vCPUs (Intel Xeon).", "Together these used 12 vCPU-hours.", "These runs were for 5 cuts of its faces together."]}}